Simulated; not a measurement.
{"formula": "Mg3Pd7Si4", "space_group": "C2/m", "property": "optical response and colour of a metal", "method": {"name": "r²SCAN", "program": "dft", "known_error": "In our tests on 21 metals, its reflectance near 633 nm missed the measured one by 4 percentage points in the median, but by 19 to 28 in copper, TiN and AuAl₂, and in an earlier test by 38 in VN."}, "notes": ["The spectrum is that of independent particles, without local fields or spin–orbit coupling. The free electrons' damping isn't calculated, but taken as 0.1 eV. The transitions between bands are smeared by 0.1 eV, and their lifetimes, which would smooth peaks and dips, are left out.", "A reflectance is a flat surface's at normal incidence, and the colour is that of its mirror reflection in daylight. They and ε are means over polarisations. The film is free-standing and has that mean ε, and the sunlight is AM1.5G. The sphere is far smaller than the wavelength, and a value for a range is a mean over photon energy.", "The lowest plasmon is taken as the first energy at which ε₁ rises through zero with an ε₂ under 2, or under 5 if that zero is sharp. The strongest peak of energy loss can lie far higher. Over 8 eV ε₁ often grazes zero, so the plasmon can be many eV wide, and another zero could have counted. Its energy hasn't been tested against measurement."], "values": {"unscreened_plasma_energy_of_free_electrons_eV": 4.13, "least_unscreened_plasma_energy_over_polarisations_eV": 4.0, "polarisation_of_plasmon_and_onset": "none, as they are those of the mean ε", "lowest_plasmon_eV": 17.05, "interband_onset_eV": null, "reflectance_percent": {"450 nm": 51, "550 nm": 58, "633 nm": 60, "650 nm": 61}, "permittivity_at_633_nm": {"ε1": -6.4, "ε2": 19}, "interband_ε2": {"0.5 eV": 61, "0.75 eV": 49, "1 eV": 44, "1.25 eV": 35, "1.5 eV": 26, "2 eV": 18, "3 eV": 11, "5 eV": 6.4}, "plasmonic_quality_−ε1/ε2_at_633_nm": 0.34, "colour_CIELAB": {"L*": 81, "a*": 0, "b*": 7, "C*": 7}, "sunlight_absorbed_by_an_opaque_piece_percent": 38, "daylight_through_a_10_nm_film_percent": 28, "width_of_hyperbolic_range_eV": 0.0, "absorption_of_a_small_sphere_in_water_um2_per_um3": {"400 to 700 nm": 20, "700 to 1350 nm": 4.7}, "mean_interband_ε2_from_800_to_2500_nm": 42}, "structure": {"cell": {"a": 15.334, "b": 3.908, "c": 8.975, "beta": 125.35}, "sites": [["Mg", "2a", 0, 0, 0], ["Mg", "4i", 0.338, 0, 0.3332], ["Pd", "2c", 0, 0, 0.5], ["Pd", "4i", 0.1703, 0, 0.9183], ["Pd", "4i", 0.2972, 0, 0.643], ["Pd", "4i", 0.4911, 0, 0.2446], ["Si", "4i", 0.1097, 0, 0.386], ["Si", "4i", 0.3337, 0, 0.9334]], "relaxed_in": "r²SCAN", "starting_structure": "a calculated one from the Alexandria database"}, "ground_state": {"method": "r²SCAN", "program": "dft", "energy_above_hull_meV_per_atom": 49, "magnetic_order": "none"}, "notes_on_the_results": {"notes": ["The free electrons' plasma energy is 4.13 eV (4.3 along b, 4.0 nearly perpendicular to the bc plane and 4.0 at 3° from c). The mean ε₁ first rises through zero at 7.16 eV, but with an ε₂ of 3.7 that is too damped to count as a plasmon. With such a loss a zero counts only if its width is under a fifth of its energy, and this one's width is 6.41 eV. The lowest zero that is sharp, or has little loss, is the plasmon at 17.05 eV.", "The mean ε₂ of the transitions between bands is already over 1 at 0.3 eV, the lowest energy that is looked at, so no onset is given. A clear window, in which it stays under 1 just above the plasmon, is looked for only where the plasmon lies under 5 eV.", "At 633 nm, depending on the polarisation, the reflectance runs from 59 to 62%, a contrast of 3 points.", "The absorption of a small sphere of it in water has no strong, clear peak between 0.5 and 5 eV, but rises to 73 μm² per μm³ by 5 eV. The sphere's plasmon needs ε₁ near −3.5 and a small ε₂.", "From 7.06 eV to 7.28 eV, ε₁ is negative for one polarisation and positive for another, and that is the widest of several such stretches. But to count as hyperbolic it has to be larger in size than ε₂ in both, and no such range is 0.05 eV wide. Within that stretch it comes nearest at 7.17 eV, where ε is −0.14 + 3.6i nearly perpendicular to the ab plane and 0.13 + 3.7i at 8° from a."]}, "run_times": {"this_property": ["r²SCAN single point with independent-particle optics (14 atoms, 288 k-points, 189 bands, k·p interpolation between the k-points): 58 s on 16 vCPUs (AMD EPYC)."]}}